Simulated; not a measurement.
{"step": "Al(CH3)2Cl* → Al(CH3)2* + Cl*", "covered_by": "Al*, 16 in the cell, or 14.9 a nm²", "face": "RuAl(100)", "about": "Part of a network of reactions for the thermal atomic layer deposition of RuAl on itself. The slab was cut from the crystal at rev-vdW-DF2's lattice (a = 2.993 Å), and is 8.8 Å thick, with its lowest 57% of atoms held and Al outermost. In rev-vdW-DF2 it had the lowest surface energy of 8 endings of 5 low-index faces that aren't polar, each in its smallest cell, at chemical potentials midway between those of the film's equilibria with its two neighbouring solids. In rev-vdW-DF2's tests of this slab with Cl, CO and an adatom, a finer k-mesh than the energies' moved an energy of adsorption by up to 0.02 eV (0.9%), a wider cell (where the site was the same) by 0.02 eV (0.9%), and more held layers by 0.02 eV (1.2%), where the percentages are of those energies' mean size.", "method": "Plane-wave PAW DFT in our DFT code. rev-vdW-DF2 made the structures and vibrations, from starts that learned potentials proposed, and r²SCAN+rVV10, optB88-vdW and RPBE are single points on those structures. optB88-vdW is close kin to rev-vdW-DF2, so their agreement shows little. RPBE has no dispersion, so it binds large fragments too weakly, to the slab and to each other. A star marks what is adsorbed. Energies are electronic, with no zero-point energy unless they say so. PET-MAD ran with D3 dispersion. The slab is Al48Ru36, with its lowest 48 atoms held, in a cell of 1.07 nm² by 30 Å, with a dipole correction. Its k-mesh is 2×2 shifted for structures and 3×3 for energies, which are extrapolated from a Gaussian smearing of 0.2 eV. Each energy had a search for lower electronic states. rev-vdW-DF2's also tested for a magnet, and the other methods have spin only where it found one. In a bond or a structure the slab's atoms are marked (s) and the layer's (l), and z is from the slab's highest atom under the layer alone. Atoms count as bonded within 1.22 times the sum of their covalent radii plus 0.1 Å, and hollows of different stacking aren't told apart. Wavenumbers are with the slab held still, so by the reduced mass the stretch of a bond to one of its atoms is too low, by up to about half where that atom is much the lighter. The layer is held still too, so the stretch of a heavy atom's bond to one of its light atoms can be several times too low. The layer serves as the surface. Its atoms stay near their places in the lowest arrangement found in which all touch the slab, and none of the slab's moves by over about 1.8 Å. Each energy is taken against that layer alone. Whatever the equation names is added to the whole layer. Whether such a layer would form, or last at a process's temperature, isn't tested here. Each reactant and product is at its lowest found, in a cell of its own with the whole layer.", "the_layer_alone_in_rev-vdW-DF2": {"copies_by_their_bonds": {"Al to 4 Al and 1 Ru": 8, "Al to 4 Al": 4, "no bond to the slab": 4}, "contacts_of_bonding_length_between_copies": {"Al–Al": 40}}, "search": "The learned potential PET-MAD began 18 scans and 40 guesses with the bonds half made, and refined the lowest. DFT tried 2 of its lowest paths, and a lower one may exist. Moves between sites are taken to be faster than the step.", "known_errors": ["Against 15 barriers of small molecules on Ru, Rh, Ir and NiAl, derived from measurements (three are those of functionals that match molecular beams, one of them RPBE), the mean absolute error was 0.41 eV (46% of the mean size) in rev-vdW-DF2, 0.50 (55%) in r²SCAN+rVV10, 0.35 (39%) in optB88-vdW and 0.16 (18%) in RPBE. On average rev-vdW-DF2 put the 7 from the gas 0.56 eV (77%) too low, the 5 splittings on the surface 0.29 eV (31%) too low and the 3 recombinations 0.28 eV (22%) too high. In rev-vdW-DF2, 29 differences between them of over 0.2 eV (0.87 on average) were 58% off, and 86% had the right sign. So rev-vdW-DF2 missed our pass mark (0.2 eV and 25%, with differences under 50% off and 85% right in sign). RPBE met it. Trends between faces are barely tested. No measured case had a halogen, a precursor or a large ligand, or was on Mo or a silicide.", "In all 26 whole reactions that were checked against tabulated enthalpies (of metal halides, carbonyls and RuO₄), all four methods put the way from the gaseous precursor to the film too far uphill, by a mean 1.6 to 1.9 eV a molecule (47% to 57% of the mean size). Their spread doesn't show this error, and how it's shared among the steps is unknown.", "That check is of clean faces. Among spectators only two values were checked, water's binding among O on Ru and CO's barrier to burning among O on Rh (with 0.44 of a layer, against the measured 0.5), and the mean absolute error was 0.18 eV (20% of the mean size) in rev-vdW-DF2, 0.33 (37%) in r²SCAN+rVV10, 0.18 (21%) in optB88-vdW and 0.27 (30%) in RPBE. These are too few for a pass.", "A lower arrangement may exist. A fragment that is no step's reactant has seldom had such a start.", "Of 161 random states and tops on covered faces, a search twice as long from another seed found one lower by over 0.1 eV for 29 (18%), by 1.12 eV at most, and only a higher one for 25. It found one for 1 of the 2 that had none.", "In 14 random cases with no spin in the narrower cells, VASP's r²SCAN+rVV10 gave the saddles' heights over their two ends within 0.008 eV of this program's on average (1.0% of their mean size), and 0.04 eV at worst."], "outcome": "The top is a saddle that was converged on DFT's forces, with a negative curvature along its mode. DFT relaxations from its two sides gave the structures before and after it. Those could stop at 0.05 eV/Å, so either may be a shelf and no true minimum.", "top_above_the_reactants_eV": {"covered": {"rev-vdW-DF2": 0.28, "r²SCAN+rVV10": 0.39, "optB88-vdW": 0.26, "RPBE": 0.21, "range": "0.18 eV, 63% of their mean size (0.13 eV without RPBE)"}, "clean": {"rev-vdW-DF2": 0.54, "r²SCAN+rVV10": 0.67, "optB88-vdW": 0.51, "RPBE": 0.46}}, "top_above_the_free_molecule_eV": {"covered": {"rev-vdW-DF2": -0.92, "r²SCAN+rVV10": -1.01, "optB88-vdW": -1.0, "RPBE": -0.32, "range": "0.69 eV, 85% of their mean size (0.09 eV without RPBE)", "signs": "agree"}, "clean": {"rev-vdW-DF2": -1.24, "r²SCAN+rVV10": -1.28, "optB88-vdW": -1.28, "RPBE": -0.42}}, "rise_of_the_top_from_the_clean_face_eV": {"rev-vdW-DF2": 0.32, "r²SCAN+rVV10": 0.26, "optB88-vdW": 0.28, "RPBE": 0.09, "range": "0.23 eV, 97% of their mean size (0.06 eV without RPBE)", "signs": "agree"}, "rates": {"about": "By transition-state theory, at kT/h over the highest in free energy of the top and the two sides, with no tunnelling, diffusion or count of equivalent paths. Where two fragments meet, a constant is per site, and is to be multiplied by both coverages. The adsorbate's atoms vibrate harmonically on a rigid slab, with imaginary modes and those under 50 cm⁻¹ raised to that, which understates the entropy of what is loosely bound. They leave out the layer's own vibrations and the entropy of its arrangements. The products apart have no energy here, so no rise to them is counted.", "°C": [200, 300, 400], "forward": {"rev-vdW-DF2_zero_point_change_to_the_top_eV": -0.02, "rev-vdW-DF2_prefactor_over_the_top_at_300_°C_per_s": "2.5e+13", "log10_rate_constant_per_s": {"rev-vdW-DF2": [10.6, 11.1, 11.5], "r²SCAN+rVV10": [9.4, 10.2, 10.7], "optB88-vdW": [10.8, 11.3, 11.6], "RPBE": [11.3, 11.7, 12.0], "range": [1.9, 1.5, 1.3], "range_without_RPBE": [1.4, 1.1, 0.9]}}, "from_the_gas": {"about": "Of an ideal gas that is trapped at every collision, and then either leaves or takes this step, on 15 sites a nm².", "collisions_per_site_and_s_at_10_Pa": [8400.0, 7600.0, 7000.0], "log10_chance_per_collision": {"rev-vdW-DF2": [0.0, 0.0, 0.0], "r²SCAN+rVV10": [0.0, 0.0, 0.0], "optB88-vdW": [0.0, 0.0, 0.0], "RPBE": [-0.8, -1.2, -1.5], "range": [0.8, 1.2, 1.5], "range_without_RPBE": [0.0, 0.0, 0.0]}}}, "in_rev-vdW-DF2": {"apart": {"Al(CH3)2Cl*": "Al to 1 Al; Cl to 1 Al", "Al(CH3)2*": "Al to 2 Al"}, "along_the_path": {"before": {"eV_against_the_top_on_the_structures_mesh": -0.27, "parting_Al1–Cl10_Å": 2.42, "bonded": "Al to 1 Al; Cl to 1 Al"}, "top": {"eV_against_the_top_on_the_structures_mesh": 0.0, "parting_Al1–Cl10_Å": 3.35, "bonded": "Al to 1 Al; Cl to 1 Al"}, "after": {"eV_against_the_top_on_the_structures_mesh": -0.14, "parting_Al1–Cl10_Å": 4.37, "bonded": "Al to 2 Al; Cl to 1 Al"}}, "at_the_top": {"bonds_to_the_slab_Å": {"Al1–Al(l)": [2.56], "Cl10–Al(l)": [2.18]}, "own_bonds_Å": {"Al1–C2": 1.97, "Al1–C6": 1.97}, "bader_charge_e": -0.32, "bader_charges_e": {"Al1": 1.95, "C2": -0.72, "C6": -0.72, "Cl10": -0.83}, "work_function_eV": {"the_layer_alone": 4.3, "with_it": 4.62}, "wavenumbers_cm-1": "67i 26 39 47 57 64 77 101 115 126 229 281 547 579 595 635 673 711 1163 1169 1389 1392 1393 1402 2922 2933 2994 2999 3000 3019", "structure_Å": "Al1 0.00 0.00 5.41; C2 1.60 -1.08 5.78; H3 2.01 -0.85 6.78; H4 2.40 -0.91 5.04; H5 1.36 -2.16 5.77; C6 -1.35 0.49 6.75; H7 -0.93 1.24 7.43; H8 -2.26 0.93 6.30; H9 -1.65 -0.38 7.35; Cl10 1.50 2.99 5.34; Al(l) -0.19 0.88 3.01; Al(l) 1.55 3.32 3.18"}}, "doubts": ["Some of these results are doubtful; see the notes after them."], "notes_on_the_results": {"doubts": ["The layer itself may not last. In rev-vdW-DF2 a structure of it in which a copy rose out of contact with the slab lay 0.46 eV lower, and was set aside."]}, "run_times": ["a search for a fragment's layers with the learned potential PET-MAD (108 atoms): 731 s on 16 vCPUs (AMD EPYC).", "anneals by molecular dynamics, and relaxations with a learned potential, and not DFT (100 atoms): 118 s on one shared H100.", "relaxations with a learned potential, and not DFT (100 atoms): 1 s on one shared H100.", "rev-vdW-DF2 relaxation of a slab in our DFT code, 5 runs (100 atoms): 37 to 77 s each on 16 vCPUs (AMD EPYC).", "rev-vdW-DF2 single point on a slab in our DFT code, with a search for lower electronic states, 4 runs (100 to 110 atoms): 21 to 1,519 s each on 16 vCPUs (AMD EPYC, Intel Xeon).", "a search for a fragment's poses with the learned potential PET-MAD (110 atoms): 1,596 s on 16 vCPUs (Intel Xeon).", "a search for a step's saddles with the learned potential PET-MAD (110 atoms): 694 s on 16 vCPUs (Intel Xeon).", "rev-vdW-DF2 search for a saddle and its ends in our DFT code, with the learned potential PET-MAD choosing the steps (110 atoms): 491 s on 16 vCPUs (AMD EPYC).", "r²SCAN+rVV10 single point on a slab in our DFT code, with a search for lower electronic states, 2 runs (100 to 110 atoms): 220 to 263 s each on 16 vCPUs (AMD EPYC, Intel Xeon).", "optB88-vdW single point on a slab in our DFT code, with a search for lower electronic states, 2 runs (100 to 110 atoms): 52 to 66 s each on 16 vCPUs (AMD EPYC).", "RPBE single point on a slab in our DFT code, with a search for lower electronic states, 2 runs (100 to 110 atoms): 59 to 61 s each on 16 vCPUs (Intel Xeon).", "rev-vdW-DF2 force constants of an adsorbate by finite differences in our DFT code, 2 runs (110 atoms): 615 to 749 s each on 16 vCPUs (AMD EPYC, Intel Xeon)."]}